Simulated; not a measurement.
{"material": "amorphous SiO₂/largely crystalline HfO₂ with an oxide layer of 50% Ce and 50% Y", "family": "dipole layers between amorphous silica and largely crystalline hafnia", "design": {"dopant": "Y", "codopant": "Ce", "share": 50}, "added_cations_1e14_per_cm2": {"Ce": 3.63, "Y": 3.63}, "method": "Learned potentials made this structure. NEP89 quenched the two films, and PET-MAD relaxed them, and then, with every mass set to 25 u, melted the middle of the stack at 5000 K, held it at 3200 K for 4.5 ps, cooled it to 1400 K in 9 ps and then to 100 K, and relaxed it. r²SCAN at 500 eV (PAW, Γ point, dipole correction) then relaxed it for up to 12 steps, towards 0.12 eV/Å. Atoms tagged 0 stayed where the potentials put them, and those tagged 2 moved as one body. The undoped stacks' and crystalline oxides' values were calculated beforehand in the DFT code, with the same PAW files. A threshold shift is the vacuum step of a blank, which is the same stack with a layer of HfO₂, less this stack's.", "check_against_measurements": "This method missed its check: for six elements, differences between mean shifts were 0.32 V off, where 0.25 was allowed and predicting no change gives 0.44. That supports a large change's direction, and not its size. The other quantities are unchecked. No measured shift was compared for Ce. Measured with Y alone, in other stacks: −0.14 V for 0.1 nm of its oxide, and −0.22 V for 0.7 nm (Zheng et al., IEEE Transactions on Electron Devices, 2022).", "limits": "There is no silicon channel, gate metal or fixed charge, and the layer was put at the interface by hand. The potentials have no explicit long-range electrostatics. PET-MAD's energies favour large dipoles more than r²SCAN's do, so it probably exaggerates differences between layers. The slab's free faces can set its gap. The melt's height is fixed by an assumed volume for each oxide, which the added thickness mostly repeats.", "note": "This is one small glass. Its step scatters from glass to glass by 0.6 to 1.2 V, depending on the layer, so only the mean of many is a prediction. A state's shares are as the DFT code divides it among the atoms, and another division would give other shares.", "zero_of_the_shifts": "The blank only adds HfO₂ to HfO₂, which should shift nothing, yet its vacuum step lies 0.26 ± 0.05 V from that of the stack with no layer, for an unknown cause. So the zero of these shifts is unsure by about that much, and those from the blank were mostly more negative than the measured ones.", "threshold_shift_of_all_cells_V": {"mean": -0.413, "standard_error": 0.062, "cells": 125, "mean_from_the_stack_with_no_layer": -0.145}, "r2SCAN": {"vacuum_step_hafnia_less_silica_eV": -0.754, "slab_gap_eV": 0.851, "highest_filled_state_shares": {"Si": 0.0, "O": 0.94, "Hf": 0.06, "Ce": 0.0, "Y": 0.0}, "lowest_empty_state_shares": {"Si": 0.0, "O": 0.03, "Hf": 0.0, "Ce": 0.97, "Y": 0.0}, "threshold_shift_V": -0.407, "largest_force_left_eV_per_angstrom": 0.039, "dopants": {"Ce": {"effective_coordination_number": 5.04, "oxygen_bond_angstrom": 2.238, "share_of_its_oxygens_on_Si": 0.32, "share_of_its_oxygens_on_Hf": 0.68}, "Y": {"effective_coordination_number": 5.18, "oxygen_bond_angstrom": 2.253, "share_of_its_oxygens_on_Si": 0.79, "share_of_its_oxygens_on_Hf": 0.32}}, "Si_O_Si_bridges": 38, "oxygens_on_one_Si": 20, "O_O_bonds": 0}, "structure_from_the_learned_potentials": {"cell_angstrom": [10.5, 10.5, 30.0], "elements": "Si Si O O Si O Si O Si Si O O O O O O Si O O Si O O Si O O O O O Si O O O O Si O O Si Si O O Si O Si Si O O Si Si O O O O O O Si O O O O O O O Si O O Si O Si Si O O Si O O O O O O Hf O Hf O O O Hf O O O O O O O Hf O O Hf O O O Hf O Hf Hf Hf Hf O Hf O Hf Hf O Hf O O O O O Hf O O Hf Hf O O Hf Hf O O O O O O O O O Hf Hf O O O Hf O Hf Hf Ce O Ce Y Y Ce O O O O O O O O O O Ce Y O Y O O", "tags": "0101000011100001110111100100111111100110000111000101011000111001111011102221111221112111112212221111212212212112212121122121211112111222112111121111111111111111111111", "positions_angstrom": [[4.026, 0.804, 6.344], [9.044, 4.114, 13.412], [7.85, 9.579, 5.498], [5.406, 9.243, 11.546], [6.425, 9.243, 6.256], [7.815, 1.216, 8.712], [9.622, 6.257, 6.173], [5.628, 2.714, 8.992], [0.664, 7.798, 15.995], [2.384, 2.782, 10.848], [2.943, 9.448, 12.092], [0.784, 2.546, 5.653], [5.471, 4.987, 5.704], [0.204, 5.222, 5.473], [9.85, 6.064, 7.792], [1.096, 6.176, 15.872], [6.898, 2.048, 9.857], [1.896, 9.932, 9.735], [6.724, 6.075, 7.765], [6.698, 6.169, 9.369], [10.216, 4.322, 9.735], [3.203, 1.886, 11.912], [8.848, 4.517, 10.518], [9.876, 7.841, 5.826], [8.093, 5.905, 5.664], [2.122, 1.982, 9.459], [2.8, 4.302, 5.592], [1.184, 4.244, 7.666], [1.47, 9.588, 11.262], [6.482, 1.237, 11.2], [1.504, 6.21, 9.438], [3.864, 6.756, 16.087], [7.909, 3.234, 10.367], [4.656, 4.009, 9.296], [5.593, 5.161, 9.935], [3.598, 0.368, 7.878], [8.024, 10.09, 8.622], [1.937, 6.83, 10.852], [7.788, 8.666, 12.487], [4.524, 2.376, 6.188], [1.084, 0.961, 5.956], [5.212, 10.276, 5.872], [9.383, 9.387, 6.068], [6.947, 8.751, 11.093], [9.115, 4.998, 12.065], [4.301, 9.463, 14.401], [1.238, 4.073, 6.054], [2.177, 0.593, 8.666], [4.113, 4.438, 7.845], [1.729, 8.61, 14.974], [6.049, 7.687, 5.857], [3.433, 3.939, 10.341], [2.629, 0.649, 5.476], [8.017, 9.594, 10.174], [9.164, 1.135, 15.755], [6.734, 9.429, 7.858], [9.28, 9.691, 7.673], [1.032, 0.646, 7.544], [8.157, 5.817, 9.902], [4.398, 7.207, 12.985], [1.953, 5.937, 12.188], [10.432, 10.447, 5.375], [4.257, 4.004, 6.288], [6.441, 7.566, 10.126], [7.834, 4.776, 14.316], [4.09, 8.249, 11.809], [9.034, 4.958, 17.769], [0.467, 5.274, 8.686], [2.808, 9.884, 14.975], [1.511, 3.01, 16.107], [0.379, 0.047, 11.932], [6.55, 6.152, 6.171], [5.637, 9.847, 23.813], [8.102, 8.428, 22.47], [3.087, 9.971, 23.926], [8.482, 2.627, 13.14], [1.038, 8.141, 17.587], [9.466, 6.414, 19.977], [0.106, 4.319, 16.393], [0.11, 9.998, 23.969], [9.938, 1.424, 23.616], [2.575, 0.765, 14.244], [0.334, 1.158, 21.895], [10.232, 1.004, 14.541], [9.706, 4.762, 23.484], [6.213, 3.23, 16.551], [1.516, 9.871, 20.112], [4.299, 6.477, 19.757], [4.16, 2.929, 20.341], [0.288, 8.275, 21.851], [3.198, 6.628, 23.854], [8.127, 4.576, 22.3], [8.014, 10.016, 18.501], [0.702, 3.087, 23.763], [8.571, 6.454, 23.944], [6.858, 10.032, 22.243], [1.099, 4.786, 18.137], [6.661, 3.152, 19.904], [5.506, 8.409, 21.778], [7.906, 6.605, 18.686], [5.666, 1.372, 22.008], [2.89, 10.372, 18.503], [4.342, 8.31, 23.365], [2.031, 3.083, 22.237], [0.118, 8.252, 19.616], [2.854, 8.337, 21.95], [1.743, 10.034, 22.32], [9.712, 7.864, 15.319], [4.394, 1.124, 23.617], [0.249, 1.349, 19.741], [1.239, 3.064, 20.359], [9.764, 8.103, 23.521], [0.511, 6.514, 23.825], [6.544, 8.413, 18.172], [2.932, 4.876, 22.01], [6.741, 7.586, 15.403], [5.919, 1.814, 24.625], [5.11, 4.573, 19.861], [1.507, 6.716, 20.036], [8.789, 3.034, 24.325], [7.068, 6.402, 22.427], [10.475, 4.617, 19.743], [8.177, 0.944, 22.895], [3.879, 4.414, 17.98], [4.461, 5.011, 23.519], [5.238, 8.324, 19.787], [10.414, 4.215, 14.264], [6.774, 10.091, 20.23], [6.555, 5.106, 18.398], [3.618, 3.088, 23.688], [0.342, 4.925, 21.831], [3.437, 7.452, 10.56], [6.916, 6.93, 20.38], [5.69, 6.84, 23.801], [2.872, 1.219, 22.096], [1.825, 6.538, 22.256], [7.606, 3.313, 18.108], [9.495, 10.182, 19.828], [6.15, 4.367, 24.305], [5.553, 5.05, 21.83], [5.434, 1.444, 19.83], [9.412, 2.868, 19.276], [6.954, 2.77, 14.802], [6.979, 2.881, 23.386], [5.143, 8.45, 16.224], [4.278, 10.196, 19.992], [2.772, 6.364, 18.13], [8.956, 0.46, 12.777], [1.505, 2.514, 13.716], [3.767, 2.858, 16.499], [1.1, 3.196, 11.702], [1.409, 1.181, 18.235], [8.968, 2.737, 16.25], [3.198, 4.066, 14.463], [5.246, 2.146, 14.257], [7.727, 0.853, 14.929], [9.061, 8.218, 18.277], [3.813, 8.429, 18.244], [7.002, 1.27, 18.272], [3.164, 10.147, 16.516], [2.901, 6.05, 14.114], [4.648, 0.696, 12.75], [4.222, 1.44, 18.102], [8.186, 7.092, 14.063], [0.912, 8.063, 11.202], [9.248, 0.193, 17.029]]}, "structure_after_r2SCAN": {"cell_angstrom": [10.5, 10.5, 30.0], "elements": "Si Si O O Si O Si O Si Si O O O O O O Si O O Si O O Si O O O O O Si O O O O Si O O Si Si O O Si O Si Si O O Si Si O O O O O O Si O O O O O O O Si O O Si O Si Si O O Si O O O O O O Hf O Hf O O O Hf O O O O O O O Hf O O Hf O O O Hf O Hf Hf Hf Hf O Hf O Hf Hf O Hf O O O O O Hf O O Hf Hf O O Hf Hf O O O O O O O O O Hf Hf O O O Hf O Hf Hf Ce O Ce Y Y Ce O O O O O O O O O O Ce Y O Y O O", "tags": "0101000011100001110111100100111111100110000111000101011000111001111011102221111221112111112212221111212212212112212121122121211112111222112111121111111111111111111111", "positions_angstrom": [[4.026, 0.804, 6.344], [9.32, 3.774, 13.33], [7.85, 9.579, 5.498], [5.594, 9.06, 11.595], [6.425, 9.243, 6.256], [7.815, 1.216, 8.712], [9.622, 6.257, 6.173], [5.628, 2.714, 8.992], [1.084, 7.424, 15.844], [2.449, 2.689, 10.847], [3.143, 9.31, 12.095], [0.784, 2.546, 5.653], [5.471, 4.987, 5.704], [0.204, 5.222, 5.473], [9.85, 6.064, 7.792], [1.481, 5.791, 15.759], [6.886, 2.028, 9.833], [2.032, 9.9, 9.725], [6.724, 6.075, 7.765], [6.741, 6.112, 9.355], [10.247, 4.281, 9.726], [3.239, 1.65, 11.813], [8.884, 4.431, 10.523], [9.876, 7.841, 5.826], [8.093, 5.905, 5.664], [2.092, 1.991, 9.43], [2.8, 4.302, 5.592], [1.184, 4.244, 7.666], [1.697, 9.542, 11.262], [6.42, 1.171, 11.109], [1.506, 6.218, 9.427], [4.229, 6.219, 15.865], [7.904, 3.187, 10.386], [4.672, 4.001, 9.292], [5.604, 5.154, 9.936], [3.598, 0.368, 7.878], [8.024, 10.09, 8.622], [2.003, 6.798, 10.84], [8.049, 8.396, 12.379], [4.524, 2.376, 6.188], [1.084, 0.961, 5.956], [5.212, 10.276, 5.872], [9.383, 9.387, 6.068], [7.107, 8.612, 11.066], [9.222, 4.833, 12.09], [4.708, 9.145, 14.21], [1.238, 4.073, 6.054], [2.177, 0.593, 8.666], [4.113, 4.438, 7.845], [2.144, 8.26, 14.829], [6.049, 7.687, 5.857], [3.504, 3.858, 10.39], [2.629, 0.649, 5.476], [8.094, 9.593, 10.184], [9.455, 0.672, 15.647], [6.734, 9.429, 7.858], [9.28, 9.691, 7.673], [1.032, 0.646, 7.544], [8.174, 5.749, 9.972], [4.559, 6.906, 12.878], [1.966, 5.876, 12.147], [10.432, 10.447, 5.375], [4.257, 4.004, 6.288], [6.546, 7.557, 10.006], [8.114, 4.347, 14.299], [4.258, 8.072, 11.823], [9.402, 4.442, 17.632], [0.467, 5.274, 8.686], [3.243, 9.517, 14.847], [1.759, 2.543, 15.965], [0.706, 0.075, 11.97], [6.55, 6.152, 6.171], [6.045, 9.289, 23.64], [8.51, 7.87, 22.297], [3.495, 9.412, 23.753], [8.85, 2.277, 12.988], [1.469, 7.771, 17.432], [9.853, 5.87, 19.842], [0.426, 3.908, 16.265], [0.518, 9.44, 23.796], [10.346, 0.866, 23.443], [2.995, 0.5, 14.314], [0.74, 0.62, 21.717], [10.53, 0.537, 14.455], [10.114, 4.203, 23.31], [6.536, 2.677, 16.499], [1.91, 9.332, 19.96], [4.678, 5.926, 19.575], [4.532, 2.374, 20.187], [0.692, 7.717, 21.677], [3.606, 6.07, 23.681], [8.535, 4.018, 22.126], [8.391, 9.455, 18.351], [1.11, 2.529, 23.59], [8.979, 5.895, 23.771], [7.266, 9.474, 22.07], [1.469, 4.319, 17.974], [7.028, 2.596, 19.781], [5.899, 7.86, 21.601], [8.302, 6.065, 18.536], [6.074, 0.813, 21.834], [3.269, 9.786, 18.354], [4.75, 7.752, 23.191], [2.44, 2.525, 22.064], [0.511, 7.72, 19.473], [3.262, 7.779, 21.777], [2.151, 9.475, 22.147], [10.143, 7.493, 15.127], [4.802, 0.566, 23.444], [0.652, 0.816, 19.562], [1.644, 2.524, 20.17], [10.172, 7.545, 23.348], [0.919, 5.955, 23.652], [6.941, 7.845, 17.953], [3.34, 4.317, 21.836], [7.142, 7.104, 15.163], [6.327, 1.256, 24.452], [5.476, 4.02, 19.709], [1.907, 6.19, 19.847], [9.197, 2.475, 24.152], [7.476, 5.844, 22.253], [10.88, 4.082, 19.599], [8.585, 0.385, 22.722], [4.219, 3.857, 17.798], [4.869, 4.453, 23.345], [5.647, 7.762, 19.605], [10.685, 3.912, 14.175], [7.157, 9.509, 20.05], [6.939, 4.562, 18.278], [4.026, 2.53, 23.514], [0.758, 4.375, 21.661], [3.523, 7.367, 10.548], [7.307, 6.404, 20.21], [6.098, 6.282, 23.627], [3.28, 0.661, 21.922], [2.233, 5.979, 22.082], [7.979, 2.77, 18.006], [9.886, 9.66, 19.651], [6.558, 3.808, 24.132], [5.96, 4.498, 21.653], [5.809, 0.887, 19.671], [9.815, 2.337, 19.112], [7.277, 2.404, 14.744], [7.387, 2.323, 23.212], [5.502, 7.906, 15.996], [4.662, 9.629, 19.821], [3.159, 5.842, 17.935], [9.2, 0.104, 12.716], [1.628, 2.019, 13.605], [4.021, 2.28, 16.355], [1.22, 3.12, 11.756], [1.806, 0.611, 18.041], [9.286, 2.261, 16.139], [3.377, 3.591, 14.306], [5.547, 1.909, 14.144], [8.035, 0.454, 14.769], [9.473, 7.671, 18.129], [4.239, 7.865, 18.043], [7.38, 0.724, 18.149], [3.668, 9.629, 16.385], [3.154, 5.547, 13.918], [4.838, 0.566, 12.62], [4.57, 0.918, 17.961], [8.639, 6.72, 13.842], [1.022, 8.067, 11.21], [9.563, -0.329, 16.863]]}, "run_times": ["melt and quench of 2 cells with the learned potential PET-MAD, 64 runs (166 atoms): 2,122 to 6,489 s each on 4 vCPUs (AMD EPYC, Intel Xeon).", "r²SCAN relaxation, 128 runs (166 atoms): 437 to 18,633 s each on 16 vCPUs (AMD EPYC, Intel Xeon).", "HSE06 single point, 4 runs (166 atoms): 492 to 839 s each on 16 vCPUs (AMD EPYC)."]}